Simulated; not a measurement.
{"title": "H• breaking the Ge–Si back bond of (*Ge)(*Si)(*SiF)GeF, from the Ge side, on Si₀.₅Ge₀.₅(100)-(2×1), with one F on each dimer atom, at site 5", "sort": "a radical's attack on a back bond", "process": "chemical etching, by neutral molecules or atoms in a vacuum, with no ions, light or solvent", "equation": "(*Ge)(*Si)(*SiF)GeF + H(g) → (*Ge)(*SiF)GeHF + *Si•", "notation": "A star marks an atom that is bound to the rest of the solid, a dot a dangling bond, and (g) one molecule or atom in the gas.", "surface": "Si₀.₅Ge₀.₅(100)-(2×1), with one F on each dimer atom. It was made from the H-ended face, with F in place of each H.", "molecules": ["H, hydrogen atom"], "series": [{"series": "A radical breaks one of a surface atom's bonds (the surface: Si₀.₅Ge₀.₅(100)-(2×1), with one F on each dimer atom; the site: 5; the bond: to *Si (a back bond); the atom's end groups: F; the atom's bonds to the solid: 3; the atom that the radical attacks: the reacting one)", "what_changes": "the etchant", "here": "H"}, {"series": "A radical breaks one of a surface atom's bonds (the etchant: H; the surface: Si₀.₅Ge₀.₅(100)-(2×1), with one F on each dimer atom; the site: 5; the atom's end groups: F; the atom's bonds to the solid: 3; the atom that the radical attacks: the reacting one; the kind of bond: one to the solid)", "what_changes": "the bond", "here": "to *Si (a back bond)"}, {"series": "A radical breaks one of a surface atom's bonds (the etchant: H; the atom's end groups: F; the atom's bonds to the solid: 3; the atom that the radical attacks: the reacting one; the kind of bond: one to the solid)", "what_changes": "the surface and its site, and where an atom has unlike bonds the one that breaks", "here": "Si₀.₅Ge₀.₅(100)-(2×1), with one F on each dimer atom; site 5; (*Ge)(*Si)(*SiF)GeF; bond to *Si (a back bond)"}, {"series": "A radical breaks one of a surface atom's bonds (the etchant: H; the surface: Si₀.₅Ge₀.₅(100)-(2×1), with one F on each dimer atom; the site: 5; the atom's end groups at first: F; the atom that the radical attacks: the reacting one; the kind of bond: one to the solid; the earlier steps' gas: F₂)", "what_changes": "the number of earlier steps on that atom, and where an atom has unlike bonds the one that breaks", "here": "0, (*Ge)(*Si)(*SiF)GeF, bond to *Si (a back bond)"}, {"series": "A radical breaks one of a surface atom's bonds (the etchant: H; the surface: Si₀.₅Ge₀.₅(100)-(2×1), with one X on each dimer atom; the site: atom 54, (*Ge)(*Si)(*SiX)GeX; the bond: to *Si (a back bond); the atom's end groups: X; the atom's bonds to the solid: 3; the atom that the radical attacks: the reacting one)", "what_changes": "the halogen X", "here": "F"}], "method": {"slab": "The slab was cut from the bulk crystal, with 7 atomic layers and an H-capped back. The lowest 2 layers and their H are held. For this record DFT relaxed all but the 32 held atoms of the slab's 80 (Ge₂₈Si₂₈H₁₆F₈), in a periodic cell of 11.07 by 11.07 Å at 90° (1.22 nm²) that is 25 Å high. The cell's sides and the held atoms' places were set beforehand, with our DFT code, another plane-wave PAW code.", "dft": "Plane-wave PAW DFT in VASP 6.6.1, with a cutoff of 500 eV, a 2×2 mesh of k-points shifted from Γ by 0.5 and 0.5 of a step, Gaussian smearing of 0.01 eV and a dipole correction. Each gas is one molecule in a box, at the same cutoff. The PAW datasets are VASP's F_GW_new, Ge_GW, Ge_d, H_GW and Si, whose projectors are applied in real space on slabs. Of an element's two, the one with the d shell as valence is for its atoms in the bonds that the search named, those that leave, those bound to N, O or F before the step, and a gas's. Structures were converged on r²SCAN+rVV10's own forces, to 0.03 eV/Å unless a doubt says otherwise, by our optimiser, in which a learned potential only chooses the next point. Each energy is then a single point from a fresh start, with its total moment held at a whole number. Where a closed shell on a slab had orbitals that polarise easily, or a narrow gap, a start with opposed moments was tried too, and a triplet if that won, if the gap was narrow or, in r²SCAN+rVV10, if one atom had filled and empty levels close together. A molecule with a small gap was tried at other total moments. Other methods began from r²SCAN+rVV10's moments, and on a slab kept an open shell's total. The lowest state is given, and that search can miss a lower one. The values in HSE06-D3(BJ), rev-vdW-DF2 and RPBE are such single points on r²SCAN+rVV10's structures, and not those methods' own minima or saddles. RPBE has no dispersion term, so can put a state that dispersion binds, as it does a large adsorbed molecule, far too high. Short launches in RPBE start each run, seed its spins, and print the charges of r²SCAN+rVV10's orbitals, which they then hold still. Their energies and forces, of which VASP can warn, aren't used. HSE06's exact exchange is on VASP's coarser grid (PRECFOCK = Fast), which by an estimate puts about 1% of such cases off by 0.02 to 0.05 eV, or over 10% of a small value.", "search": "Paths were searched with the potential PET-MAD (PET-MAD-S 1.6, learned from r²SCAN without spin), with D3(BJ) added. From 1 choice of reacting atoms it relaxed 80 poses with the bonds half made, tried to climb from 5 of them to saddles, and drove the bonds from 26 other starts, and found 0 paths. The lowest paths, if any, were then tried in DFT. A lower path, or another reaction altogether, may exist. Any barrier between the gas and the path's start wasn't searched for in DFT. Beside those counts, a second search from 23 new starts, with another learned potential, offered DFT no further path. Paths that begin after some other reaction were refused. The lowest product was also sought by a second search, from new starts. Products with no other broken bond were also sought from every side of the bond. The searches for paths gave DFT none of this step. In a further try DFT led the etchant to the bond along 5 open lines, which PET-MAD had helped to choose. On a line, one of the etchant's atoms was held near points 0.2 Å apart while the rest relaxed roughly, and was then let go. Saddles were sought freely from the humps of any line that ended as asked. Of 5 starts, 3 gave the step's new bonds with no other change, and 2 took the etchant to another atom or bond. The path that is given came from that try.", "clusters": "A value “on a cluster” is the slab's in HSE06-D3(BJ), plus the named method's less HSE06-D3(BJ)'s on H16FGe3Si6, which is cut from each structure around the reacting atoms, with H on its 15 cut bonds. A gas is its own cluster. Those runs are PySCF's, all-electron and scalar-relativistic (X2C), with density fitting and no counterpoise correction. The functionals are in x2c-TZVPPall with added diffuse functions, and the VV10 and rVV10 terms are evaluated on densities that were converged without them. Whatever the cluster leaves out, such as most of a molecule's binding by dispersion, stays the hybrid's. As a test of the cut, the change from r²SCAN+rVV10 to HSE06-D3(BJ) in the reaction energy differs by 0.00 eV between cluster and slab, or 0% of that value. In six steps of deposition, ωB97M-V's values on a cluster lay a mean 0.07 eV (6%) from its values on the whole slab in our DFT code, mostly binding more, and 0.19 eV (25%) for one adsorption.", "zero_point_terms": "They are harmonic, from the vibrations of 9 atoms at and around the reacting bonds, with all the others held. DFT's are from central differences of 0.03 Å, which soften the turning of an X–H, so that a free H₂'s or HF's reads up to about 200i cm⁻¹. "}, "known_errors": ["For five abstractions of H from silanes and germane by H or Br atoms in the gas, whose measured activation energies are 0.03 to 0.22 eV, r²SCAN+rVV10 and HSE06-D3(BJ) gave no barrier, and CCSD(T) on r²SCAN+rVV10's paths was 67% too low, so all missed our mark. The highest step of one atom's removal didn't predict the measured activation energies of eight whole etches of Si and SiO₂, and missed our mark. Three of those, all by halogens or their atoms, had a stage for which no path to a stable product was found, and the other five were off by 0.8 eV on average (about 80%). These checks, and any counts of repeated searches, are from calculations in our DFT code, another code. The quickest 26 of 28 steps that were searched afresh in both codes had the same sort of outcome, though in one a search found only a part of the path. Their r²SCAN+rVV10 barriers and other energies differed by a mean 0.018 eV (under 2%), and by at most 0.05 eV but for two reaction energies (0.13 and 0.28 eV), whose searches probably found different products. The other 2 weren't compared.", "In a random 44 steps with a whole barrier, a harder search from another seed moved that by a mean 0.04 eV (3%), and lowered no highest saddle by over 0.05 eV, but in two it found only a barrier 0.3 or 0.5 eV (5 or 48%) higher. Of eight with a partial or stray path, it lowered one by 1.05 eV (75% of those barriers' mean). Of 11 with no barrier, it gave a saddle in one. ", "Energies are electronic ones, extrapolated to no smearing, with no zero-point, thermal or entropy terms and no spin–orbit coupling. They hold for this slab and coverage, and the slab's size wasn't varied for this case."], "doubts": ["Semilocal DFT spreads an unpaired electron too widely, which usually lowers a radical's barriers, and can remove them.", "The alloy is one random arrangement, with each layer half Ge and every dimer Si–Ge, whereas Ge gathers at a real face."], "reacting_bonds": {"mechanism_searched": "The radical binds to the reacting Ge atom, and the bond parts. An attack on the bond's other atom is another step.", "site_and_mechanism": "directly", "bonds_to_form": ["Ge54–H81"], "bonds_to_break": ["Ge54–Si43"]}, "outcome": "No barrier was found along this path. DFT followed it to the reacted state. It starts 0.08 eV below the reactants apart, with the gas's nearest atom 2.9 Å from one of the surface's. The etchant was led in along one line, and was let go 2.0 Å from the atom at which it was aimed. From any point to a later one the energy rose by no more than 0.01 eV. A free etchant may well be drawn to another atom first.", "values": [{"quantity": "barrier from the path's start to its end", "definition": "No saddle was found, in r²SCAN+rVV10. The other methods didn't test that.", "eV": {"r²SCAN+rVV10": 0.0}}, {"quantity": "reaction energy", "definition": "The energy of the path's end less that of the reactants apart. It's negative where the step releases energy. The product is the minimum in which this path ends, and may not be the lowest.", "eV": {"r²SCAN+rVV10": -1.05, "HSE06-D3(BJ)": -0.93, "rev-vdW-DF2": -1.15, "RPBE": -0.9, "ωB97M-V on a cluster": -0.98}, "agreement": "The slab's 3 methods with dispersion agree on the sign, and span 0.22 eV, or 21% of r²SCAN+rVV10's value. RPBE, without dispersion, has the same sign as r²SCAN+rVV10.", "zero_point_term_to_add_eV": {"r²SCAN+rVV10": 0.19}}, {"quantity": "reaction energy to the lowest product found", "definition": "The same equation's energy, to the lowest product of a separate search over sites and conformers, which a learned potential proposed and DFT relaxed. No path to that product was calculated. This case's series take this value. Its route or site: directly. In it Si43 is bonded to Si51, Si35 and Si34; Ge54 is bonded to H81, F78, Si55 and Ge46; H81 is bonded to Ge54.", "eV": {"r²SCAN+rVV10": -1.19, "HSE06-D3(BJ)": -1.02, "rev-vdW-DF2": -1.32, "RPBE": -1.0}, "agreement": "The slab's 3 methods with dispersion agree on the sign, and span 0.30 eV, or 25% of r²SCAN+rVV10's value. RPBE, without dispersion, has the same sign as r²SCAN+rVV10."}], "states": {"about": "All of these are r²SCAN+rVV10's, unless a key names another method. An atom's number is its place in the cell, and a bonded neighbour is any atom within about 1.3 times the sum of the covalent radii, which at a saddle can be a mere contact. Energies count from the surface before the step, with any arriving gas far away. Stiff vibrations are the harmonic ones above 1300 cm⁻¹, of the atoms around the reacting bonds alone. An atom's moment is that within its Voronoi cell. A slab's gap and edges are those of the whole thin slab at its k-points, surface states and underside included, so they aren't the material's own. Those points omit Γ, so they can overstate even the slab's gap, and serve only to compare states. The dipole is the whole cell's, and is positive where its positive end is on top. Bader's charges are left out where their basins were doubtful, and on a slab with covalent bonds between like atoms, where their signs can mislead. Hirshfeld's are on another scale, and are usually several times smaller. ", "in_order": [{"state": "the surface before the step", "is": "a minimum", "lengths_Å": {"Ge54–Si43": 2.4}, "bonded_neighbours_Å": {"Si43": "Si51 2.34, Si35 2.37, Si34 2.37, Ge54 2.40", "Ge54": "F78 1.75, Si43 2.40, Si55 2.47, Ge46 2.44"}, "hirshfeld_charges_e": {"Si43": -0.01, "Ge54": 0.19}, "gap_eV": {"r²SCAN+rVV10": 1.41, "HSE06-D3(BJ)": 1.82}, "band_edges_from_the_vacuum_eV": {"r²SCAN+rVV10": {"highest_filled": -7.05, "lowest_empty": -5.64}, "HSE06-D3(BJ)": {"highest_filled": -7.38, "lowest_empty": -5.55}}, "dipole_e_Å": -1.4}, {"state": "the arriving gas", "is": "an atom of H", "bonded_neighbours_Å": {"H81": "none"}, "hirshfeld_charges_e": {"H81": 0.0}, "moments_muB": {"molecule": 1.0, "H81": 1.0}}, {"state": "the path's start", "is": "no minimum, but the outer end of the line along which the etchant was led", "energy_eV": -0.08, "lengths_Å": {"Ge54–H81": 3.7, "Ge54–Si43": 2.4}}, {"state": "the path's end", "is": "a minimum", "energy_eV": -1.05, "lengths_Å": {"Ge54–H81": 1.54, "Ge54–Si43": 3.42}, "stiff_vibrations_per_cm": [2089], "bonded_neighbours_Å": {"Si43": "Si51 2.32, Si35 2.33, Si34 2.33", "Ge54": "H81 1.54, F78 1.77, Si55 2.44, Ge46 2.48", "H81": "Ge54 1.54"}, "hirshfeld_charges_e": {"Si43": 0.03, "Ge54": 0.25, "H81": -0.03}, "moments_muB": {"cell": 1.0, "Si43": 0.56}, "gap_eV": {"r²SCAN+rVV10": 0.73, "HSE06-D3(BJ)": 1.05}, "dipole_e_Å": -1.22}]}, "structures": {"about": "Positions in Å of the reacting groups and the atoms that hold them, with the vacuum along +z. The minima and saddles are r²SCAN+rVV10's. The slab is periodic in its plane, so two bonded atoms may be printed a cell apart.", "the path's start": "Si34 5.54 8.30 12.62; Si35 2.77 11.06 12.38; Si43 4.12 9.76 13.83; Ge46 1.30 6.94 13.96; Si51 5.00 11.49 15.14; Ge54 2.26 8.88 15.07; Si55 0.49 10.61 15.10; F78 2.75 8.51 16.71; H81 0.27 8.25 18.13", "the path's end": "Si34 5.56 8.30 12.59; Si35 2.76 11.02 12.39; Si43 4.18 9.77 13.76; Ge46 1.31 7.03 14.01; Si51 5.00 11.44 15.15; Ge54 1.61 8.75 15.78; Si55 0.32 10.72 15.15; F78 3.28 9.09 16.27; H81 1.02 8.17 17.07"}, "run_times": ["search for the step's paths with the learned potential PET-MAD and D3(BJ), 2 runs (81 atoms): 2,448 to 4,087 s each on 16 vCPUs (AMD EPYC).", "starts for a second search with the learned potential PET-MAD and D3(BJ), 2 runs (81 atoms): 147 to 249 s each on 8 vCPUs (AMD EPYC).", "searches for saddles and their ends with a learned potential, and not DFT, 2 runs (81 atoms): 39 to 78 s each on one shared H100.", "search for the lowest product with the learned potential PET-MAD and D3(BJ) (81 atoms): 160 s on 16 vCPUs (AMD EPYC).", "single points of a molecule or a capped cluster in HSE06-D3(BJ), ωB97M-V, r²SCAN+rVV10, in a triple-zeta basis, in PySCF, 4 runs (25 to 29 atoms): 233 to 741 s each on 16 vCPUs (AMD EPYC, Intel Xeon).", "single points of a molecule or a capped cluster in HSE06-D3(BJ), ωB97M-V, r²SCAN+rVV10, in a triple-zeta basis, in PySCF (1 atoms): 7 s on 8 vCPUs (Intel Xeon).", "search for open lines to the bond with the learned potential PET-MAD and D3(BJ) (81 atoms): 244 s on 16 vCPUs (Intel Xeon).", "first guesses at the step's saddles with the learned potential PET-MAD and D3(BJ) (81 atoms): 114 s on 16 vCPUs (Intel Xeon).", "relaxations with a learned potential, and not DFT (81 atoms): 16 s on one shared H100.", "checks of the proposed structures with the learned potential PET-MAD and D3(BJ) (81 atoms): 19 s on 8 vCPUs (Intel Xeon).", "search for an intact product with the learned potential PET-MAD and D3(BJ) (81 atoms): 245 s on 16 vCPUs (Intel Xeon)."]}